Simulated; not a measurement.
{"formula": "CsErCdTe3", "space_group": "Cmcm", "property": "point defect", "of": {"defect": "Cs on Cd's site"}, "method": {"name": "HSE06 supercell at one k-point, with the atoms held where r²SCAN+rVV10 left them after a search in PBEsol, and corrected for its size", "program": "VASP 6.6.1, with our DFT code for the band gap and the permittivities, and pydefect 0.10.1 for the correction"}, "notes": ["Charges from +1 to −1 were calculated, in a supercell of 48 atoms whose images lie 10.7 Å apart. There, at one mean-value k-point, away from Γ, VASP relaxed nine defect structures with PBEsol, and then, with r²SCAN+rVV10, the best at each charge that the defect held. A relaxation stops, often at its first step in the second functional, once it is predicted to gain under 4 meV more in the first or 8 meV in the second, and that gain is counted. One that runs out of steps may have up to 50 meV left. The size correction (after Kumagai and Oba) uses a static permittivity of 7.3 to 14.3 by axis.", "The remaining notes are on the crystal's structure and ground state.", "Er is calculated as trivalent, with its 4f electrons held in the core, so their moment and levels are left out. Its PAW file is pslibrary's, regenerated with an added f projector that was set by agreement with VASP.", "The gap in r²SCAN+rVV10 is typically 20 to 30% too narrow, by our tests.", "With spin–orbit coupling a gap in r²SCAN+rVV10 is usually too narrow, so it needn't be nearer the real one than the gap without.", "The ground state's values with spin–orbit coupling are our DFT code's without it, plus the changes that VASP finds in r²SCAN, since our DFT code can't add it with our PAW files that hold 4f electrons in the core."], "caution": "Some of these results are doubtful; see the notes after them.", "structure": {"cell": {"a": 4.465, "b": 16.732, "c": 11.707}, "sites": [["Cs", "4c", 0, 0.2511, 0.25], ["Er", "4a", 0, 0, 0], ["Cd", "4c", 0, 0.5416, 0.25], ["Te", "4c", 0, 0.9362, 0.25], ["Te", "8f", 0, 0.3762, 0.5435]], "relaxed_in": "r²SCAN+rVV10", "starting_structure": "a measured one from the Crystallography Open Database"}, "values": {"host_band_gap_eV": 2.2, "stable_charges": null, "transition_levels": [{"charges": "+1/0", "above_valence_band_eV": 0.56, "below_conduction_band_eV": 1.64}, {"charges": "0/-1", "above_valence_band_eV": null, "below_conduction_band_eV": null}]}, "ground_state": {"method": "r²SCAN+rVV10", "program": "our DFT code", "energy_above_hull_meV_per_atom": 0, "magnetic_order_without_4f_moments": "none"}, "notes_on_the_results": {"notes": ["VASP then ran HSE06 on four of the defect's structures and on the perfect cell, with the atoms held. Those are the states that were stable in r²SCAN or might become so, and the hybrid hasn't tested any other charge. The valence-band top is the perfect cell's highest level, moved by r²SCAN's step from its k-point to the true top, and the gap of 2.2 eV is HSE06's by our DFT code. These values leave out spin–orbit coupling, which narrows the ground state's gap by 0.26 eV. The 4f electrons of Er are held in the core, so any band edge, level or trapping that they would bring is left out.", "The study in r²SCAN has these doubts. At a charge of −1 the search missed a lower structure, that of the next charge, so its energy and levels aren't settled. That charge may be the lowest in mid-gap, so the energy there isn't settled. The hybrid ran only on its structures, so a level beside a charge of −1 isn't settled here either.", "As the Fermi level rises through the gap, the defect's charge seems to go from +1 to 0, then −1. (+1/0) lies 0.56 eV above the valence-band top and 1.64 eV below the conduction-band bottom. (0/−1) isn't settled, and came out 0.99 eV above the valence-band top and 1.20 eV below the conduction-band bottom.", "Counting from the valence-band top, the study from r²SCAN+rVV10's energies, in the same gap, has (+1/0) at 0.43 eV; (0/−1) at 1.05 eV. Not all of that study's levels are settled.", "At a charge of −1, it has 3 Te at 3.26 to 3.44 Å, 2 Cs at 3.38 to 3.85 Å, 1 Cd at 3.73 Å and 2 Er at 3.76 to 3.80 Å, where Cd had 4 Te at 2.78 to 2.85 Å and 2 Er at 3.75 Å (of which 1 Te is now 3.99 Å away), and lies 1.6 Å off the site, and one Cs atom has moved 0.9 Å away from the defect's site. At a charge of 0, with one unpaired electron and 79% of the atoms' spin on three Te, it has 6 Te at 3.38 to 4.12 Å, 2 Cs at 3.43 to 3.79 Å, 1 Cd at 3.89 Å and 1 Er at 4.07 Å, where Cd had 4 Te at 2.78 to 2.85 Å and 1 Er at 3.75 Å, and lies 2.3 Å off the site, and one Cs atom has moved 1.6 Å towards the defect's site. At a charge of +1, it has 5 Te at 3.46 to 4.09 Å, 2 Cs at 3.51 to 3.70 Å, 1 Cd at 4.04 Å and 1 Er at 4.11 Å, where Cd had 4 Te at 2.78 to 2.85 Å and 1 Er at 3.75 Å, and lies 2.0 Å off the site, and one Cs atom has moved 1.3 Å away from the defect's site, and two Te have formed a bond of 3.12 Å.", "At a charge of 0 and +1 it has moved so far that it is really an interstitial beside a vacancy. This Cs has no valence electron left to give once the defect's charge is −1, so at +1 the further holes are on the host's atoms. Only the nearest neighbours are listed, so longer bonds may be left out.", "The remaining notes are on the crystal's structure and ground state.", "The ground state's band edges weren't searched for again with spin–orbit coupling, so its gap with that may be too wide."], "on_the_method": {"known_error": "This sort of defect wasn't checked systematically, but donors' levels deeper than 0.1 eV were 0.3 eV from measured ones on average, and anion vacancies' 0.5 eV."}}, "run_times": {"this_property": ["Our DFT code, r²SCAN single point, 2 runs (12 atoms): 7 s (24 k-points) and 13 s (120 k-points) on 4 vCPUs (AMD EPYC).", "Our DFT code, r²SCAN single point with band energies (12 atoms, 24 k-points, bands at 48 k-points): 9 s on 16 vCPUs (AMD EPYC).", "Our DFT code, r²SCAN single point with band energies, 2 runs (12 atoms): 7 s (24 k-points, bands at 8 k-points) and 11 s (81 k-points, bands at 4 k-points) on 4 vCPUs (AMD EPYC).", "Our DFT code, HSE06 single point with band energies (12 atoms, 24 k-points, bands at 1 k-point): 2.1 min on 16 vCPUs (Intel Xeon).", "Our DFT code, r²SCAN DFPT Γ-point phonons, permittivity and Born charges with their ground state (12 atoms, 48 k-points, 256-point k-mesh for the field's response in a reduced basis): 13 min on 16 vCPUs (Intel Xeon).", "pydefect, finite-size charge corrections, 18 runs: 2 to 5 s each on 4 vCPUs (AMD EPYC), summing to 51 s.", "Its runs, timed or not, include those on the perfect crystal, and the semilocal search for the defect's structures."]}}